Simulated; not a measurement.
{"formula": "Tl2AgNpBr8", "space_group": "P2/m", "property": "relaxed structure and formation energy", "method": {"name": "r²SCAN+U (U = 1 eV on Np)", "program": "dft", "known_error": "On 18 oxides and halides of Np and Pu in our tests, each left out of the fit of its elements' energies, it missed measured formation enthalpies by 0.04 eV per atom on average, but, partly against estimated enthalpies, it put some halides 0.05 to 0.27 too low."}, "notes": ["A learned potential took the relaxation's first steps, and DFT finished it. No distortion of lower symmetry was looked for, except any that an order of spins or orbitals brings, so the crystal may be unstable against one.", "The values with spin–orbit coupling rest on a further run, with no atom moved and the spins started along c. All the others leave it out.", "The hull is built from a list of measured and predicted phases of these elements, in the same method. Most of those were relaxed by a learned potential and then loosely by DFT, which in a few left the potential's cell as it was.", "The energies of the metals with a U, and of O₂, F₂ and Cl₂, each have a shift that is fitted to measured formation enthalpies.", "In our tests on halides, partly against estimated enthalpies, the method favoured trivalent Np too much, by up to 0.25 eV per atom, which bears on the energy above the hull.", "The states at the Fermi level are averaged over about 0.1 eV.", "A label such as Br1 counts that element's sites, in the structure's order.", "The formation energy is relative to hcp Tl, fcc Ag, Np's fitted energy and solid Br₂.", "Our list of phases has no other structure of this formula, so none was compared.", "The moments on neptunium are the spins alone, without the orbital moment, which opposes the spin and is usually as large or larger. The real moments on neptunium, and their order, may be quite different, or they may vanish.", "Neptunium has no stable isotope, so this crystal is radioactive.", "The formation energy isn't corrected for spin–orbit coupling.", "r²SCAN+U can choose the wrong magnetic order, or give one to a crystal that really has none."], "caution": "Some of these results are doubtful; see the notes after them.", "values": {"formation_energy_eV_per_atom": -1.048, "energy_above_hull_meV_per_atom": 81, "band_gap_eV": 0.0, "states_at_fermi_level_per_eV_per_atom": 0.5, "unenhanced_sommerfeld_coefficient_mJ_per_K2_per_mol_of_atoms": 1.17, "density_g_per_cm3": 5.41, "volume_Å3_per_atom": 35.6, "magnetic_order": "ferromagnetic", "kind_of_order_is_decided_in_this_method": false, "net_moment_μB_per_formula_unit": 3.1, "band_gap_with_spin_orbit_eV": 0.0, "states_at_fermi_level_with_spin_orbit_per_eV_per_atom": 0.52, "dimensions_of_bonding": 3, "is_polar": false, "nearest_neighbours_Å": {"Ag–Br": 2.58, "Np–Br": 2.77, "Tl–Br": 3.11}, "neighbours": {"Tl": "6 Br (2 at 3.11, 2 at 3.23 and 2 at 3.28 Å) [TlBr₆ octahedron, angles 84 to 102°]", "Ag": "6 Br (2 at 2.58 and 4 at 2.96 Å, the nearest two 180° apart) [AgBr₆ octahedron, uneven bonds, angles 82 to 98°]", "Np": "6 Br (2 at 2.77 and 4 at 2.79 Å) [NpBr₆ octahedron]", "Br1": "1 Ag at 2.58 Å and 2 Tl at 3.11 Å", "Br2": "1 Np at 2.77 Å and 2 Tl at 3.23 Å", "Br3": "1 Np at 2.79 Å, 1 Ag at 2.96 Å and 1 Tl at 3.28 Å"}, "shortest_distances_of_other_pairs_Å": {"Tl–Tl": 3.92}, "lowest_mixture_of_other_formulas": [{"formula": "Tl2NpBr6", "space_group": "P2_1/c", "share_of_atoms": 0.6, "formation_energy_eV_per_atom": -1.392, "structure_is_from": "Alexandria"}, {"formula": "Ag2NpBr6", "space_group": "R-3", "share_of_atoms": 0.15, "formation_energy_eV_per_atom": -1.106, "structure_is_from": "Alexandria"}, {"formula": "TlBr3", "space_group": "C2/m", "share_of_atoms": 0.133, "formation_energy_eV_per_atom": -0.594, "structure_is_by_analogy": true}, {"formula": "Ag3Br4", "space_group": "C2/m", "share_of_atoms": 0.117, "formation_energy_eV_per_atom": -0.418, "structure_is_by_analogy": true}], "energy_above_that_mixture_meV_per_atom": 81}, "structure": {"cell": {"a": 6.866, "b": 8.51, "c": 7.317, "beta": 92.09}, "sites": [["Tl", "2i", 0, 0.2301, 0], ["Ag", "1g", 0.5, 0, 0.5], ["Np", "1h", 0.5, 0.5, 0.5], ["Br", "2m", 0.2865, 0, 0.2027], ["Br", "2n", 0.2814, 0.5, 0.1744], ["Br", "4o", 0.2638, 0.2637, 0.637]], "relaxed_in": "r²SCAN+U (U = 1 eV on Np)", "before_relaxation": {"source": "a calculated one from the Alexandria database", "space_group": "P2/m", "cell": {"a": 6.92, "b": 9.996, "c": 7.047, "beta": 96.72}, "sites": [["Tl", "2i", 0, 0.2304, 0], ["Ag", "1g", 0.5, 0, 0.5], ["Np", "1h", 0.5, 0.5, 0.5], ["Br", "2m", 0.2718, 0, 0.193], ["Br", "2n", 0.2771, 0.5, 0.1576], ["Br", "4o", 0.2764, 0.3054, 0.6253]]}}, "notes_on_the_results": {"notes": ["Another state ties with parallel spins, which are shown by convention.", "Through its 6 Br, Tl shares edges with 2 Tl, and corners with 4 Ag and 4 Np. Through its 6 Br, Ag shares edges with 2 Np, and corners with 8 Tl. Through its 6 Br, Np shares edges with 2 Ag, and corners with 8 Tl.", "The magnetic order is undecided, since the lowest states are too close to rank with confidence.", "Occupations of the f shells' natural orbitals, out of 1 for each spin, with U = 1 eV on Np: Np, majority 1.00 × 3, 0.18, 0.17, 0.16, 0.00 and minority 0.10, 0.09, 0.08, 0.03 × 2, 0.02, 0.00. These 5f orbitals are found without spin–orbit coupling, which would mix them, so the real states are combinations of them.", "The electrons with a U may settle in several states, and this is the lowest that a search found in this cell.", "Its Fermi level lies about 0.5 eV below a gap of about 0.7 eV, with 1 hole between them for every 12 atoms.", "The crystal comes out as a metal with its U, which suits insulators: a U favours moments, and an order of charges or orbitals that would open a gap can be missed."]}, "run_times": {"relaxation_and_ground_state": ["The learned potential PET-OMat, first guess at the structure, which DFT may not use (12 atoms): 7 s on 4 vCPUs (Intel Xeon).", "r²SCAN+U single point, 4 runs (12 atoms, spin-polarised): from 19 s to 3.2 min (both of those: 16 k-points, light settings) on 4 vCPUs, summing to 6.7 min.", "r²SCAN+U single point, 18 runs (spin-polarised, light settings): from 35 s (12 atoms, 60 k-points) to 5.6 min (24 atoms, 36 k-points) on 16 vCPUs (Intel Xeon), summing to 45 min.", "r²SCAN+U search for the lowest filling of the orbitals, 2 runs (12 atoms, spin-polarised, light settings): 45 s (6 k-points) and 3.3 min (8 k-points) on 4 vCPUs (Intel Xeon).", "r²SCAN+U relaxation, with its SCF unconverged (12 atoms, 48 k-points, spin-polarised, 1 step): 69 s on 16 vCPUs (AMD EPYC).", "r²SCAN+U relaxation, 5 runs (spin-polarised): from 2.6 min (12 atoms, 200 k-points, 2 steps) to 25 min (12 atoms, 48 k-points, 20 steps) on 16 vCPUs, summing to 56 min.", "r²SCAN+U single point with band energies (12 atoms, 216 k-points, bands at 186 k-points, spin-polarised): 61 s on 16 vCPUs (AMD EPYC).", "r²SCAN+U single point with density of states (12 atoms, 54 k-points, 432-point k-mesh for the density of states, spin-polarised): 71 s on 16 vCPUs (Intel Xeon).", "r²SCAN+U+SOC single point with density of states (12 atoms, 54 k-points, 432-point k-mesh for the density of states): 8.3 min on 16 vCPUs (Intel Xeon).", "Together these used 31 vCPU-hours."]}}